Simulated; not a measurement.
{"formula": "La3GaN", "space_group": "Imma", "property": "optical response and colour of a metal", "method": {"name": "r²SCAN+rVV10", "program": "dft", "known_error": "In our tests on 21 metals, its reflectance near 633 nm missed the measured one by 4 percentage points in the median, but by 19 to 28 in copper, TiN and AuAl₂, and in an earlier test by 38 in VN."}, "notes": ["The spectrum is that of independent particles, without local fields or spin–orbit coupling. The free electrons' damping isn't calculated, but taken as 0.1 eV. The transitions between bands are smeared by 0.1 eV, and their lifetimes, which would smooth peaks and dips, are left out.", "A reflectance is a flat surface's at normal incidence, and the colour is that of its mirror reflection in daylight. They and ε are means over polarisations. The film is free-standing and has that mean ε, and the sunlight is AM1.5G. The sphere is far smaller than the wavelength, and a value for a range is a mean over photon energy. The dip is the lowest clear local minimum from 390 to 750 nm, and its place is only rough.", "r²SCAN+rVV10 misplaces the f levels of La, so the transitions from or to them are unreliable.", "The lowest plasmon is taken as the first energy at which ε₁ rises through zero with an ε₂ under 2, or under 5 if that zero is sharp. The strongest peak of energy loss can lie far higher. Over 8 eV ε₁ often grazes zero, so the plasmon can be many eV wide, and another zero could have counted. Its energy hasn't been tested against measurement."], "caution": "The crystal's structure or ground state is in some doubt; see the notes after the results.", "values": {"unscreened_plasma_energy_of_free_electrons_eV": 3.28, "polarisation_of_plasmon_and_onset": "none, as they are those of the mean ε", "lowest_plasmon_eV": 11.34, "interband_onset_eV": null, "reflectance_percent": {"450 nm": 52, "550 nm": 51, "633 nm": 57, "650 nm": 57}, "permittivity_at_633_nm": {"ε1": -4.2, "ε2": 19}, "dip_in_reflectance": {"wavelength_nm": 520, "reflectance_percent": 50}, "interband_ε2": {"0.5 eV": 3.8, "0.75 eV": 23, "1 eV": 26, "1.25 eV": 35, "1.5 eV": 32, "2 eV": 18, "3 eV": 8.1, "5 eV": 7.5}, "plasmonic_quality_−ε1/ε2_at_633_nm": 0.22, "colour_CIELAB": {"L*": 78, "a*": 4, "b*": 2, "C*": 4}, "sunlight_absorbed_by_an_opaque_piece_percent": 45, "daylight_through_a_10_nm_film_percent": 29, "width_of_hyperbolic_range_eV": 0.0, "absorption_of_a_small_sphere_in_water_um2_per_um3": {"400 to 700 nm": 22, "700 to 1350 nm": 4.4}, "mean_interband_ε2_from_800_to_2500_nm": 26}, "structure": {"cell": {"a": 7.146, "b": 10.076, "c": 7.124}, "sites": [["La", "4e", 0, 0.25, 0.0313], ["La", "8g", 0.25, 0.516, 0.25], ["Ga", "4e", 0, 0.25, 0.5019], ["N", "4a", 0, 0, 0]], "relaxed_in": "r²SCAN+rVV10", "starting_structure": "a guess, made by putting other elements into another crystal's structure, and relaxing or resizing it with learned potentials"}, "ground_state": {"method": "r²SCAN+rVV10", "program": "dft", "energy_above_hull_meV_per_atom": 0, "magnetic_order": "none"}, "notes_on_the_results": {"notes": ["The free electrons' plasma energy is 3.28 eV (3.3 along a, 3.2 along b and 3.3 along c). The mean ε₁ first rises through zero at 0.53 eV, but with an ε₂ of 12 that is too damped to count as a plasmon. The lowest zero that is sharp, or has little loss, is the plasmon at 11.34 eV.", "Up to 8 eV, the mean ε₂ of the transitions between bands has local peaks of 36 at 1.3 eV and 8.8 at 4.8 eV. It is already over 1 at 0.3 eV, the lowest energy that is looked at, so no onset is given. A clear window, in which it stays under 1 just above the plasmon, is looked for only where the plasmon lies under 5 eV.", "The absorption of a small sphere of it in water has no strong, clear peak between 0.5 and 5 eV, but rises to 69 μm² per μm³ by 5 eV. The sphere's plasmon needs ε₁ near −3.5 and a small ε₂.", "From 3.69 eV to 3.88 eV, ε₁ is negative for one polarisation and positive for another, and that is the widest of several such stretches. But to count as hyperbolic it has to be larger in size than ε₂ in both, and no such range is 0.05 eV wide. Within that stretch it comes nearest at 3.80 eV, where ε is 0.36 + 6.6i along a, −0.13 + 6.8i along b and −0.33 + 6.6i along c.", "The remaining notes are on the crystal's structure and ground state.", "The crystal's relaxation moved far from the starting structure.", "The crystal's relaxation began in space group Pnma with 20 atoms in the primitive cell, and ended within 0.03 Å of the higher symmetry of space group Imma.", "An estimate puts this formula's other structure higher. It rests on a stored DFT result in the DFT code's r²SCAN, shifted by a fit to the scale of the DFT code's r²SCAN+rVV10. Only the shift depends on a structure that a learned potential relaxed."]}, "run_times": {"this_property": ["r²SCAN+rVV10 single point with independent-particle optics (10 atoms, 6×6×6 k-mesh, 195 bands, k·p interpolation between the k-points): 4.5 min on 4 vCPUs (Intel Xeon)."]}}